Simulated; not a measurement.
{"formula": "Ta2O5", "space_group": "C2/c", "property": "vacancy", "of": {"defect": "Ta vacancy", "charge": 0}, "method": {"name": "r²SCAN supercell, relaxed in a fixed cell", "program": "dft", "known_error": "In 25 pure metals the vacancy's energy was 0.3 eV from the measured one on average and up to 1.1 eV off, and five vacancies other than O's in compounds with a gap were 0.2 to 1.1 eV too low; no alloy or metallic compound was checked, and of magnetic compounds only two oxides, whose O vacancies were 0.3 and 0.9 eV too high."}, "notes": ["It is in a supercell of 84 atoms that repeats every 10.4 Å.", "In the compound the chemical potential of Ta is at most its element's, and wherever it is lower, the vacancy costs less by as much.", "Only the neutral defect was calculated, though in a crystal with a gap a charged one may cost less.", "The values leave out spin–orbit coupling.", "The remaining notes are on the crystal's structure and ground state.", "In a wide-gap oxide of Ti, V, Nb, Ta, Mo or W, the gap in r²SCAN is typically 0 to 15% below the measured edge of absorption, by our tests."], "caution": "Some of these results are doubtful; see the notes after them.", "values": {"formation_energy_with_its_atom_put_in_its_element_eV": 14.85, "the_same_with_no_atom_moved_eV": 20.1, "element_as": "bcc Ta (space group Im-3m)", "change_of_net_moment_muB": 1.0}, "structure": {"cell": {"a": 12.82, "b": 4.867, "c": 5.534, "beta": 103.83}, "sites": [["Ta", "8f", 0.1403, 0.2463, 0.2653], ["O", "4e", 0, 0.1032, 0.25], ["O", "8f", 0.1103, 0.4452, 0.975], ["O", "8f", 0.2049, 0.0707, 0.6276]], "relaxed_in": "r²SCAN", "starting_structure": "a calculated one from the Open Quantum Materials Database"}, "ground_state": {"method": "r²SCAN", "program": "dft", "energy_above_hull_meV_per_atom": 0, "magnetic_order": "none"}, "notes_on_the_results": {"notes": ["Relaxing moves the nearest atoms: 6 O by between 1.01 Å inwards and 0.25 Å outwards. That counts only the distance from the site, and the whole move is up to 2.03 Å. The distances that shorten by 0.4 Å or more, to under 3.6 Å, are 2 O–O from 2.83 to 1.34 Å, 1 O–Ta from 3.94 to 3.12 Å, 1 O–Ta from 4.55 to 3.32 Å, 1 O–Ta from 4.73 to 3.54 Å, 1 O–O from 2.75 to 2.25 Å, 1 O–O from 3.97 to 2.55 Å and 2 more, which may include new bonds.", "The crystal's gap in r²SCAN is 3.67 eV, and the vacancy leaves 1.0 empty states in it, about 1.8 eV above the valence band. Its filled levels lie up to about 0.2 eV above the valence band.", "Many real oxides, nitrides and halides trap a hole on one or two anions beside a cation's vacancy, and a functional without exact exchange tends to spread it. So such a vacancy's empty levels may lie much deeper in the gap, and nothing here shows that it is a shallow acceptor.", "One Ta lies 6.9 Å away, about as far as the supercell reaches, yet its bond to one O, which is 5.5 Å from the defect, goes from 1.99 to 2.13 Å. So the distortion may be that of the defect and its copies together, and a lone one's may differ. A learned potential (PET-OMat) gave DFT its first guess. It also pushed the atoms around this vacancy to look for other minima, and the lowest that it reached in that way led DFT to the same energy as another starting structure. From the undistorted crystal, DFT reached the same energy. Six further starting structures for DFT had a new bond or two between the vacancy's anions. Those gave no clearly lower form. Also relaxed: the same site from a starting structure with bonded anions, 0.10 eV higher (its largest move is O's 1.77 Å and its shortest new contact is O–O at 1.27 Å); the same site from a starting structure with bonded anions, 2.02 eV higher (its largest move is O's 1.36 Å, its shortest new contact is O–O at 1.31 Å and its highest filled level lies about 1.6 eV above the valence band); the same site from a starting structure with bonded anions, 2.71 eV higher (its largest move is O's 0.84 Å and its shortest new contact is O–O at 1.31 Å); the same site from a starting structure with bonded anions, 3.01 eV higher; the same site from a starting structure with bonded anions, 3.13 eV higher; the same site from a starting structure with bonded anions, 3.80 eV higher."]}, "run_times": {"this_property": ["The learned potential PET-OMat, relaxations of a supercell with a vacancy (83 atoms, 1 defect position): 2.5 min on 16 vCPUs (Intel Xeon).", "r²SCAN relaxation in a fixed cell, 19 runs (9 k-points): from 59 s (84 atoms, 6 steps) to 10 min (83 atoms, spin-polarised, 36 steps) on 16 vCPUs, summing to 53 min.", "r²SCAN single point, 22 runs (83 atoms, spin-polarised): from 47 s to 2.3 min (both of those: 9 k-points) on 16 vCPUs, summing to 27 min.", "r²SCAN single point, 2 runs (14 atoms): 5 s (96 k-points) and 12 s (54 k-points) on 4 vCPUs.", "Together these used 22 vCPU-hours.", "Its runs, timed or not, include those on the perfect crystal, but not any shared ones behind its element's energy."]}}